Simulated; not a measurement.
{"formula": "La2MgAu4Sn3", "space_group": "P-4m2", "property": "optical response and colour of a metal", "method": {"name": "r²SCAN", "program": "dft", "known_error": "In our tests on 21 metals, its reflectance near 633 nm missed the measured one by 4 percentage points in the median, but by 19 to 28 in copper, TiN and AuAl₂, and in an earlier test by 38 in VN."}, "notes": ["The spectrum is that of independent particles, without local fields or spin–orbit coupling. The free electrons' damping isn't calculated, but taken as 0.1 eV. The transitions between bands are smeared by 0.1 eV, and their lifetimes, which would smooth peaks and dips, are left out.", "A reflectance is a flat surface's at normal incidence, and the colour is that of its mirror reflection in daylight. They and ε are means over polarisations. The film is free-standing and has that mean ε, and the sunlight is AM1.5G. The sphere is far smaller than the wavelength, and a value for a range is a mean over photon energy.", "r²SCAN puts the filled d bands of Au too high, so any transitions from them begin too low, in a true metal by some tenths of an eV. r²SCAN misplaces the f levels of La, so the transitions from or to them are unreliable.", "The lowest plasmon is taken as the first energy at which ε₁ rises through zero with an ε₂ under 2, or under 5 if that zero is sharp. The strongest peak of energy loss can lie far higher. Over 8 eV ε₁ often grazes zero, so the plasmon can be many eV wide, and another zero could have counted. Its energy hasn't been tested against measurement."], "values": {"unscreened_plasma_energy_of_free_electrons_eV": 4.17, "least_unscreened_plasma_energy_over_polarisations_eV": 3.91, "polarisation_of_plasmon_and_onset": "none, as they are those of the mean ε", "lowest_plasmon_eV": 11.82, "interband_onset_eV": null, "reflectance_percent": {"450 nm": 50, "550 nm": 52, "633 nm": 51, "650 nm": 51}, "permittivity_at_633_nm": {"ε1": 2.6, "ε2": 18}, "interband_ε2": {"0.5 eV": 62, "0.75 eV": 34, "1 eV": 27, "1.25 eV": 18, "1.5 eV": 18, "2 eV": 18, "3 eV": 13, "5 eV": 7.0}, "colour_CIELAB": {"L*": 77, "a*": 0, "b*": 1, "C*": 1}, "sunlight_absorbed_by_an_opaque_piece_percent": 44, "daylight_through_a_10_nm_film_percent": 25, "width_of_hyperbolic_range_eV": 0.0, "absorption_of_a_small_sphere_in_water_um2_per_um3": {"400 to 700 nm": 16, "700 to 1350 nm": 6.7}, "mean_interband_ε2_from_800_to_2500_nm": 29}, "structure": {"cell": {"a": 4.585, "c": 11.362}, "sites": [["La", "2g", 0, 0.5, 0.2649], ["Mg", "1a", 0, 0, 0], ["Au", "1c", 0.5, 0.5, 0.5], ["Au", "1d", 0, 0, 0.5], ["Au", "2g", 0, 0.5, 0.8681], ["Sn", "1b", 0.5, 0.5, 0], ["Sn", "2g", 0, 0.5, 0.6353]], "relaxed_in": "r²SCAN", "starting_structure": "a calculated one from the Alexandria database"}, "ground_state": {"method": "r²SCAN", "program": "dft", "energy_above_hull_meV_per_atom": 15, "magnetic_order": "none"}, "notes_on_the_results": {"notes": ["The free electrons' plasma energy is 4.17 eV (4.3 across c and 3.9 along c). The mean ε₁ first rises through zero at 1.43 eV, but with an ε₂ of 19 that is too damped to count as a plasmon. The lowest zero that is sharp, or has little loss, is the plasmon at 11.82 eV.", "The mean ε₂ of the transitions between bands is already over 1 at 0.3 eV, the lowest energy that is looked at, so no onset is given. A clear window, in which it stays under 1 just above the plasmon, is looked for only where the plasmon lies under 5 eV.", "At 633 nm, by axis, ε is 5.7 + 20i across c and −3.6 + 16i along c. Depending on the polarisation, it reflects 50% across c and 55% along c, a contrast of 5 points.", "The absorption of a small sphere of it in water has no strong, clear peak between 0.5 and 5 eV, but rises to 75 μm² per μm³ by 5 eV. The sphere's plasmon needs ε₁ near −3.5 and a small ε₂.", "From 1.32 eV to 2.27 eV, ε₁ is negative for one polarisation and positive for another. But to count as hyperbolic it has to be larger in size than ε₂ in both, and no such range is 0.05 eV wide. Within that stretch it comes nearest at 1.70 eV, where ε is 5.2 + 17i across c and −5.7 + 19i along c."]}, "run_times": {"this_property": ["r²SCAN single point with independent-particle optics (10 atoms, 256 k-points, 128-point k-mesh for the optics, 168 bands, k·p interpolation between the k-points): 2.3 min on 4 vCPUs (AMD EPYC)."]}}